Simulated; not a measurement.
{"formula": "La2Au3ZnGa4", "space_group": "P-4m2", "property": "orbital make-up of the electronic states", "method": {"name": "r²SCAN, with Löwdin's projections of the states", "program": "our DFT code", "known_error": "In our tests on 61 crystals, our DFT code and VASP agreed within 0.05 eV on a centre and 1 point on a share nine times in ten, but another choice of orbitals often changes a share by 10 to 60% of itself, and typically moves a centre by 0.1 eV, or by 0.3 for an early metal's d and 0.7 for a metal's p."}, "notes": ["Our DFT code projects the states on free atoms' orbitals, made orthogonal by Löwdin's method, and our own script averages over energy, so counts and shares are approximate.", "A shell's centre is the mean energy of the middle 80% of its filled states, over all its element's atoms, and its marks are the means around their 10% and 90% points. Its count includes its share of the bonds, so a formally empty shell has one too.", "In our tests against measurement (in arXiv:1505.05245 and arXiv:2007.11150), r²SCAN put the d states of Zn and Cd 1.6 to 3.2 eV too high.", "Energies are from the Fermi level, and states are counted down to −12 eV, or −17 for La 5d, Zn 3d, Ga 4s and Ga 4p. A shell may have gaps between its marks, so its centre is a mean and needn't be a level. Weight in a distant band can pull a mark far out, and the centre too.", "Densities of states are of both spins, and are converged to about 5%, except beside narrow peaks and in dips. Those at the Fermi level are averaged over about 0.1 eV, so beside a steep edge they take in its tail.", "The rest of the states lies in shells that aren't named, such as most elements' outer s, or in no orbital, as between the atoms. Most metals' empty p shells aren't projected on, so their neighbours' counts and shares take in part of that weight.", "The d shell of La is wide enough to take in part of the neighbours' states, so its weight in the filled states and at the Fermi level can be too high.", "The f shell of La is empty in the free atom, so its count is mixed in from other states, and its weight in the filled states and at the Fermi level depends much on the projection.", "These states are calculated without spin–orbit coupling, which would split Au 5d."], "structure": {"cell": {"a": 4.4, "c": 10.611}, "sites": [["La", "2g", 0, 0.5, 0.248], ["Au", "1a", 0, 0, 0], ["Au", "2g", 0, 0.5, 0.6303], ["Zn", "1b", 0.5, 0.5, 0], ["Ga", "1c", 0.5, 0.5, 0.5], ["Ga", "1d", 0, 0, 0.5], ["Ga", "2g", 0, 0.5, 0.8691]], "relaxed_in": "r²SCAN", "starting_structure": "a calculated one from the Alexandria database"}, "values": {"filled_shells": {"La 5d": {"electrons_per_atom": 2.2, "centre_eV": -2.38, "lower_mark_eV": -7.0, "upper_mark_eV": -0.3}, "La 4f": {"electrons_per_atom": 0.2, "centre_eV": -1.81, "lower_mark_eV": -5.6, "upper_mark_eV": -0.2}, "Au 5d": {"electrons_per_atom": 9.5, "centre_eV": -5.23, "lower_mark_eV": -6.3, "upper_mark_eV": -3.9}, "Zn 3d": {"electrons_per_atom": 9.9, "centre_eV": -7.4, "lower_mark_eV": -7.8, "upper_mark_eV": -7.0}, "Ga 4s": {"electrons_per_atom": 1.3, "centre_eV": -6.49, "lower_mark_eV": -9.1, "upper_mark_eV": -1.9}, "Ga 4p": {"electrons_per_atom": 2.4, "centre_eV": -2.88, "lower_mark_eV": -6.8, "upper_mark_eV": -0.5}}, "states_at_the_fermi_level_per_eV_per_atom": 0.41, "mean_states_per_eV_per_atom_in_ranges_from_the_fermi_level": {"−1.5 to 0 eV": 0.52, "−0.3 to 0 eV": 0.46, "0 to 0.3 eV": 0.39, "0 to 1.5 eV": 0.34}, "shares_at_the_fermi_level_percent": {"Ga 4p": 38, "La 5d": 37, "Au 5d": 7, "La 4f": 5, "Ga 4s": 4, "the rest": 9}, "states_at_the_fermi_level_per_eV_per_atom_of_its_element": {"La 5d": 0.75, "La 4f": 0.097, "Au 5d": 0.095, "Zn 3d": 0.011, "Ga 4s": 0.038, "Ga 4p": 0.38}}, "ground_state": {"method": "r²SCAN", "program": "our DFT code", "energy_above_hull_meV_per_atom": 0, "magnetic_order": "none"}, "notes_on_the_results": {"notes": ["Within 1.5 eV of the Fermi level the density of states, per eV and atom and averaged over about 0.1 eV, is highest (0.69) at −0.75 eV. It stays above half of that from −1.88 to +0.47 eV, which reaches beyond those 1.5 eV. Within 1.5 eV of the Fermi level it is lowest (0.28) at the upper end of that range."]}, "run_times": {"this_property": ["Our DFT code, r²SCAN single point with density of states (10 atoms, 256 k-points, 1,575-point k-mesh for the density of states): 33 s on 16 vCPUs (AMD EPYC)."]}}